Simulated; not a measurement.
{"formula": "CaP4O11", "space_group": "Cmce", "property": "point defect", "of": {"defect": "interstitial O"}, "method": {"name": "r²SCAN supercell at one k-point, searched from several starting structures in PBEsol, corrected for its size, and set against HSE06's band edges", "program": "VASP 6.6.1, with our DFT code for the band edges and the permittivity, and pydefect 0.10.1 for the correction"}, "notes": ["Charges from +2 to −2 were calculated, in a supercell of 128 atoms whose images lie 12.2 Å apart. There, at one mean-value k-point, away from Γ, VASP relaxed 17 defect structures with PBEsol, and then, with r²SCAN, the best at each charge that the defect held. A relaxation stops, often at its first step in the second functional, once it is predicted to gain under 4 meV more in the first or 8 meV in the second, and that gain is counted. One that runs out of steps may have up to 50 meV left. The size correction (after Kumagai and Oba) uses a static permittivity of 3.9 to 5.7 by axis.", "Each charge's spin was chosen at a k-point that splits degenerate levels, and in PBEsol unless another came close there, so a higher one may be the true one. Only its likeliest places were calculated, so a lower one may have been missed. Only the nearest neighbours are listed, so longer bonds may be left out.", "The remaining notes are on the crystal's structure and ground state.", "The gap in r²SCAN is typically 20 to 30% too narrow, by our tests."], "caution": "Some of these results are doubtful; see the notes after them.", "values": {"stable_charges": null, "transition_levels": null, "formation_energy_with_fermi_level_at_valence_band_top_eV": null, "formation_energy_with_fermi_level_in_mid_gap_eV": null}, "structure": {"cell": {"a": 12.715, "b": 12.182, "c": 12.708}, "sites": [["Ca", "8f", 0, 0.2335, 0.0281], ["P", "8d", 0.1792, 0, 0], ["P", "8f", 0, 0.094, 0.2876], ["P", "16g", 0.1736, 0.0619, 0.6622], ["O", "8e", 0.25, 0.3905, 0.25], ["O", "8f", 0, 0.1339, 0.3969], ["O", "8f", 0, 0.1667, 0.1958], ["O", "16g", 0.0979, 0.0096, 0.2697], ["O", "16g", 0.1251, 0.1047, 0.9788], ["O", "16g", 0.1266, 0.1502, 0.601], ["O", "16g", 0.2386, 0.0238, 0.403]], "relaxed_in": "r²SCAN", "starting_structure": "a calculated one from the Materials Project"}, "ground_state": {"method": "r²SCAN", "program": "our DFT code", "energy_above_hull_meV_per_atom": 0, "magnetic_order": "none"}, "notes_on_the_results": {"notes": ["The band edges are HSE06's, by our DFT code, 7.4 eV apart. Aligned by the mean electrostatic potential, HSE06's valence-band top lies 0.85 eV below r²SCAN's, and its conduction-band bottom 0.32 eV above r²SCAN's, whose gap is 6.23 eV with the supercell's settings. Unless it is said below, a deep level stays put while those edges move, so its depth changes by that edge's shift.", "The defect's levels aren't settled, since at a charge of +2 and −2 a run didn't finish or didn't settle.", "The study goes on without counting those runs of the defect, so none of the numbers below is settled. That leaves no calculated state at a charge of +2, though one there may be stable. It may lie far lower, so any formation energy below may be far too high, and any charge beyond those that were calculated is a guess. As the Fermi level rises through the gap, the defect's charge goes from +1 to 0, then −1, then −2. (+1/0) lies 1.59 eV above the valence-band top and 5.82 eV below the conduction-band bottom. (0/−1) lies 2.28 eV above the valence-band top and 5.12 eV below the conduction-band bottom. (−1/−2) lies 3.10 eV above the valence-band top and 4.31 eV below the conduction-band bottom.", "At a charge of −2, it has 1 P at 1.48 Å, and one P atom has moved 1.4 Å towards it. At a charge of −1, with one unpaired electron and 75% of the atoms' spin on two O, it has 1 P at 1.51 Å, and one P atom has moved 0.8 Å towards it. At a charge of 0, it has 1 O at 1.57 Å and 1 P at 1.72 Å. At a charge of +1, with one unpaired electron and 73% of the atoms' spin on one O, it has 1 O at 1.35 Å.", "Formation energy, not settled: 1.20 eV with the Fermi level in mid-gap (1.64 eV at the valence-band top and −6.20 eV at the conduction-band bottom), under the conditions of growth that favour the defect most, with a chemical potential, counted from the element at 0 K, of −1.10 eV for O, in equilibrium with O₂ gas at 1000 K and 1 bar. Under the conditions that favour it least, it costs 1.94 eV more. Where the energy is below zero, the defect would form until it had moved the Fermi level.", "At a charge of −1 the defect can capture an electron from the conduction-band bottom, which frees 4.31 eV. Its luminescence isn't settled, since its levels aren't, so these numbers are only for information. The atoms then rearrange, by 31.2 amu^½ Å in mass-weighted distance, and give 2.47 eV to phonons, so the emission peaks at 1.83 eV. Of that relaxation, 0.40 eV is the correction for the cell's size, mostly for the ions' polarisation beyond it. The motion and its forces are only those within the cell. An atom moves by 1.5 Å or more, so that distance is too long if a like site lies nearer. By the forces that set off that motion, the phonons' mean energy is 65 meV, and so the Huang–Rhys factor is 38. That makes the band 0.94 eV wide at half its height in the cold, and 1.02 eV at 300 K. The two states' parabolas cross 0.34 eV up, which is the classical barrier to capture without light. Any error in HSE06's gap passes into these energies.", "At a charge of +2 and −2 at least one starting structure didn't settle, or rearranged the whole cell, and is left out."], "on_the_method": {"known_error": "This sort of defect wasn't checked systematically, but donors' levels deeper than 0.1 eV were 0.4 eV from measured ones on average, and anion vacancies' 0.6 eV; formation energies were 0.5 eV off for Schottky and Frenkel pairs, nearly all in halides, and a like calculation of neutral oxygen vacancies was 0.8 eV off."}}, "run_times": {"this_property": ["Our DFT code, r²SCAN single point (64 atoms, 16 k-points): 17 s on 16 vCPUs (Intel Xeon).", "Our DFT code, HSE06 single point with band energies (64 atoms, 8 k-points, bands at 1 k-point): 4.5 min on 32 vCPUs (Intel Xeon).", "Our DFT code, r²SCAN single point with band energies (64 atoms, 32 k-points, bands at 4 k-points): 11 s on 16 vCPUs (AMD EPYC).", "Our DFT code, r²SCAN DFPT Γ-point phonons, permittivity and Born charges with their ground state (64 atoms, 16 k-points, further k-points of its own for the field's response): 9.6 min on 16 vCPUs (Intel Xeon).", "pydefect, finite-size charge corrections, 14 runs: 2 to 4 s each on 4 vCPUs (AMD EPYC), summing to 35 s.", "Its runs, timed or not, include those on the perfect crystal, and any on an element, but not those behind its hull of competing phases."]}}